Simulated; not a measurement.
{"series": "Capture at the (+4/+3) level of defects on a site of O in monoclinic HfO₂", "what_changes": "the atom that is put in", "about": "These values are gathered from the members' own records, and the series may have further members that aren't given here. A pair of members is compared in the methods that have both. The methods disagree on it if two put it in opposite orders, each by more than any stated margin, and it's otherwise too close to tell if one is within that margin. Signs are counted likewise. A percentage is null where the mean size is within the margin. Agreement between methods doesn't show that they're right.", "quantities": [{"quantity": "the level above the valence band, in eV", "methods_and_checks": ["DFT, in supercells of 120 to 224 sites, with the screened hybrid HSE06, r²SCAN with 1/ε∞ of exact exchange (DD-r²SCAN), the middle-range hybrid HISS and plain r²SCAN. Each has its own band edges and its own curves, along the line between the two charges' minima. A small v is a vacancy. HSE06's levels passed their lab check, missing 55 measured ones, mostly in Si, Ge and GaN, by 0.13 eV on average (10% of the gap), while HISS's and r²SCAN's failed it. HSE06's differences within a host missed by 0.14 eV, nearly their own mean size, its only three in oxides were about 0.4 eV too shallow, and no gate oxide or silicon nitride was checked."], "members": [{"member": "P_O", "note": "It lies on site 1 of O's 2 kinds (4 Hf at a mean 2.20 Å in the crystal). +4 is never the stable charge. Its own record has further notes. In P_O(+4), P has left its site. In P_O(+3), P has left its site.", "HSE06": 1.71, "DD-r²SCAN": 2.19, "HISS": 2.24, "r²SCAN": 1.03}, {"member": "S_O", "note": "It lies on site 2 of O's 2 kinds (3 Hf at a mean 2.08 Å in the crystal). +3 is never the stable charge. Its own record has further notes. In S_O(+4), S has left its site. In S_O(+3), S has left its site. The search for starts, in HSE06 or r²SCAN, met a state well under its own lowest S_O(+4), at this charge or another, in which the host had rearranged further or another defect had formed. That state wasn't taken as a start.", "HSE06": 2.09, "DD-r²SCAN": 2.45, "HISS": 2.73, "r²SCAN": 1.1}, {"member": "As_O", "note": "It lies on site 1 of O's 2 kinds (4 Hf at a mean 2.20 Å in the crystal). +4 is never the stable charge. Its own record has further notes. In As_O(+4), As has left its site. In As_O(+3), As has left its site.", "HSE06": 1.48, "DD-r²SCAN": 1.92, "HISS": 1.96, "r²SCAN": 0.82}, {"member": "Br_O", "note": "It lies on site 2 of O's 2 kinds (3 Hf at a mean 2.08 Å in the crystal). +4 is never the stable charge. Its own record has further notes. In Br_O(+4), Br has left its site. In Br_O(+3), Br has left its site. It's outside the gap in r²SCAN.", "HSE06": 0.08, "DD-r²SCAN": 0.52, "HISS": 0.52, "r²SCAN": -0.54}, {"member": "Te_O", "note": "It lies on site 1 of O's 2 kinds (4 Hf at a mean 2.20 Å in the crystal). +3 is never the stable charge. Its own record has further notes. In Te_O(+4), Te has left its site. In Te_O(+3), Te has left its site.", "HSE06": 2.92, "DD-r²SCAN": 3.31, "HISS": 3.52, "r²SCAN": 2.08}], "agreement": {"margin": 0.03, "all methods": {"on_each_member's_sign": {"agree": 4, "disagree": 1}, "on_each_pair's_order": {"agree": 10, "disagree": 0}}, "DD-r²SCAN against HSE06": {"on_each_member's_sign": {"agree": 5, "disagree": 0}, "on_each_pair's_order": {"agree": 10, "disagree": 0}, "mean_difference": 0.422, "mean_absolute_difference_as_percent_of_the_mean_size": 25.5, "mean_absolute_difference_in_changes_between_members_as_percent_of_their_mean_size": 4.6}, "HISS against HSE06": {"on_each_member's_sign": {"agree": 5, "disagree": 0}, "on_each_pair's_order": {"agree": 10, "disagree": 0}, "mean_difference": 0.538, "mean_absolute_difference_as_percent_of_the_mean_size": 32.5, "mean_absolute_difference_in_changes_between_members_as_percent_of_their_mean_size": 8.3}, "r²SCAN against HSE06": {"on_each_member's_sign": {"agree": 4, "disagree": 1}, "on_each_pair's_order": {"agree": 10, "disagree": 0}, "mean_difference": -0.758, "mean_absolute_difference_as_percent_of_the_mean_size": 45.8, "mean_absolute_difference_in_changes_between_members_as_percent_of_their_mean_size": 14.6}}}, {"quantity": "the mean of the two charges' relaxation energies, in eV", "methods_and_checks": ["DFT, in supercells of 120 to 224 sites, with the screened hybrid HSE06, r²SCAN with 1/ε∞ of exact exchange (DD-r²SCAN), the middle-range hybrid HISS and plain r²SCAN. Each has its own band edges and its own curves, along the line between the two charges' minima. A small v is a vacancy. These missed their lab check: 20 in HSE06, mostly in GaN, were too large by 0.17 eV on average (53% of their mean), as an offset and not a factor, though changes within a host were good to 28%."], "members": [{"member": "P_O", "note": "It lies on site 1 of O's 2 kinds (4 Hf at a mean 2.20 Å in the crystal). +4 is never the stable charge. Its own record has further notes. In P_O(+4), P has left its site. In P_O(+3), P has left its site.", "DD-r²SCAN": 0.99, "HISS": 1.04, "r²SCAN": 0.88}, {"member": "S_O", "note": "It lies on site 2 of O's 2 kinds (3 Hf at a mean 2.08 Å in the crystal). +3 is never the stable charge. Its own record has further notes. In S_O(+4), S has left its site. In S_O(+3), S has left its site.", "HSE06": 2.24, "DD-r²SCAN": 2.36, "HISS": 2.56, "r²SCAN": 1.97}, {"member": "As_O", "note": "It lies on site 1 of O's 2 kinds (4 Hf at a mean 2.20 Å in the crystal). +4 is never the stable charge. Its own record has further notes. In As_O(+4), As has left its site. In As_O(+3), As has left its site.", "HSE06": 0.91, "DD-r²SCAN": 0.94, "HISS": 0.98, "r²SCAN": 0.84}, {"member": "Br_O", "note": "It lies on site 2 of O's 2 kinds (3 Hf at a mean 2.08 Å in the crystal). +4 is never the stable charge. Its own record has further notes. In Br_O(+4), Br has left its site. In Br_O(+3), Br has left its site. HSE06's, DD-r²SCAN's and r²SCAN's rest on an extended curve.", "HSE06": 1.1, "DD-r²SCAN": 1.2, "HISS": 1.27}, {"member": "Te_O", "note": "It lies on site 1 of O's 2 kinds (4 Hf at a mean 2.20 Å in the crystal). +3 is never the stable charge. Its own record has further notes. In Te_O(+4), Te has left its site. In Te_O(+3), Te has left its site.", "HSE06": 1.51, "DD-r²SCAN": 1.57, "HISS": 1.64, "r²SCAN": 1.42}]}, {"quantity": "the classical barrier to capturing an electron, in eV, where the level is in the gap and the curves give one under 2.5", "methods_and_checks": ["DFT, in supercells of 120 to 224 sites, with the screened hybrid HSE06, r²SCAN with 1/ε∞ of exact exchange (DD-r²SCAN), the middle-range hybrid HISS and plain r²SCAN. Each has its own band edges and its own curves, along the line between the two charges' minima. A small v is a vacancy. These missed their lab check: half of 16 in HSE06 were 0.12 to 2.3 eV where the measured activation energy is under 0.09, so a high one doesn't show that the real capture is slow."], "members": [{"member": "P_O", "note": "It lies on site 1 of O's 2 kinds (4 Hf at a mean 2.20 Å in the crystal). +4 is never the stable charge. Its own record has further notes. In P_O(+4), P has left its site. In P_O(+3), P has left its site. HSE06's is over 2.5."}, {"member": "S_O", "note": "It lies on site 2 of O's 2 kinds (3 Hf at a mean 2.08 Å in the crystal). +3 is never the stable charge. Its own record has further notes. In S_O(+4), S has left its site. In S_O(+3), S has left its site. In HSE06 and HISS the carrier moves to other atoms on the way to the conduction band, and the curves follow it."}, {"member": "As_O", "note": "It lies on site 1 of O's 2 kinds (4 Hf at a mean 2.20 Å in the crystal). +4 is never the stable charge. Its own record has further notes. In As_O(+4), As has left its site. In As_O(+3), As has left its site. HSE06's is over 2.5."}, {"member": "Br_O", "note": "It lies on site 2 of O's 2 kinds (3 Hf at a mean 2.08 Å in the crystal). +4 is never the stable charge. Its own record has further notes. In Br_O(+4), Br has left its site. In Br_O(+3), Br has left its site. HSE06's is over 2.5."}, {"member": "Te_O", "note": "It lies on site 1 of O's 2 kinds (4 Hf at a mean 2.20 Å in the crystal). +3 is never the stable charge. Its own record has further notes. In Te_O(+4), Te has left its site. In Te_O(+3), Te has left its site. HSE06's, DD-r²SCAN's, HISS's and r²SCAN's rest on an extended curve."}]}, {"quantity": "the classical barrier to capturing a hole, in eV, where the level is in the gap and the curves give one under 2.5", "methods_and_checks": ["DFT, in supercells of 120 to 224 sites, with the screened hybrid HSE06, r²SCAN with 1/ε∞ of exact exchange (DD-r²SCAN), the middle-range hybrid HISS and plain r²SCAN. Each has its own band edges and its own curves, along the line between the two charges' minima. A small v is a vacancy. These missed their lab check: half of 16 in HSE06 were 0.12 to 2.3 eV where the measured activation energy is under 0.09, so a high one doesn't show that the real capture is slow."], "members": [{"member": "P_O", "note": "It lies on site 1 of O's 2 kinds (4 Hf at a mean 2.20 Å in the crystal). +4 is never the stable charge. Its own record has further notes. In P_O(+4), P has left its site. In P_O(+3), P has left its site.", "r²SCAN": 0.01}, {"member": "S_O", "note": "It lies on site 2 of O's 2 kinds (3 Hf at a mean 2.08 Å in the crystal). +3 is never the stable charge. Its own record has further notes. In S_O(+4), S has left its site. In S_O(+3), S has left its site.", "HSE06": 0.06, "DD-r²SCAN": 0.02, "HISS": 0.04}, {"member": "As_O", "note": "It lies on site 1 of O's 2 kinds (4 Hf at a mean 2.20 Å in the crystal). +4 is never the stable charge. Its own record has further notes. In As_O(+4), As has left its site. In As_O(+3), As has left its site.", "r²SCAN": 0.0}, {"member": "Br_O", "note": "It lies on site 2 of O's 2 kinds (3 Hf at a mean 2.08 Å in the crystal). +4 is never the stable charge. Its own record has further notes. In Br_O(+4), Br has left its site. In Br_O(+3), Br has left its site.", "DD-r²SCAN": 0.09}, {"member": "Te_O", "note": "It lies on site 1 of O's 2 kinds (4 Hf at a mean 2.20 Å in the crystal). +3 is never the stable charge. Its own record has further notes. In Te_O(+4), Te has left its site. In Te_O(+3), Te has left its site.", "r²SCAN": 0.08}]}]}